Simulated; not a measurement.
{"conductor": "Ru (hcp)", "grain_boundary": "asymmetric 53° boundary (12 -10 -2 3)/(-4 -6 10 13)", "series": ["Asymmetric high-angle grain boundaries in Ru (hcp)"], "method_of_the_energies": "Plane-wave PAW DFT in our DFT code, at 0 K, without vibrations or spin–orbit coupling. The periodic cell has 286 atoms, and two boundaries about 15 Å apart, which an inversion makes alike. r²SCAN relaxed its atoms (to 0.015 eV/Å, on a coarser mesh, and without the program's test for saddles) and its third vector. The energies are single points on a mesh of 16 k-points in the whole zone, in a single layer along the normal, with a Gaussian smearing of 0.15 eV extrapolated to none, and with the search for lower electronic states on. Those in PBEsol and RPBE are on r²SCAN's structures, scaled evenly to each method's own bulk volume. The plane waves fade out smoothly around 450 eV in r²SCAN, 450 eV in PBEsol and 450 eV in RPBE. The boundary's energy is the excess over the perfect crystal, strained as each grain is, on the same k-points in the plane, so that much of their error cancels.", "method_of_the_resistance": "Landauer transmission at zero bias between two semi-infinite perfect crystals, from plane-wave PAW DFT in our DFT code, in r²SCAN, PBEsol and LAK (the meta-GGA of Lebeda, Aschebrock and Kümmel), all on one structure. The junction's potential comes from a slab of 431 atoms, with about 15 Å or more of each crystal, k-points that span 38 Å or more, a Gaussian smearing of 0.1 eV and no search for lower electronic states. Each crystal's potential comes from a bulk run of its own. The plane waves fade out smoothly around 450 eV in r²SCAN, 360 eV in PBEsol and 570 eV in LAK. The conductance per area, G, is averaged over the electrons' energies at 300 K, with the atoms at rest, and is summed over 42 inequivalent k-points in r²SCAN, on a fixed mesh of 10×8. With G₁ and G₂ the perfect crystals' ballistic conductances, the specific resistance is 1/G − (1/G₁ + 1/G₂)/2, a formula that takes the arriving electrons' directions to be randomised. 1 fΩ m² is 10⁻¹⁵ Ω m². The junction is one boundary of the periodic cell, cut midway to the next on each side, and not relaxed again. The program's second, refined self-consistent run was left out.", "structure_found_by": "Learned potentials only proposed the structures. 2 independent searches, and one more from their best, made 1,248 trials on the learned NEP89 and PET-MAD-XS, many with annealing, that varied the grains' slide and the boundary's number of atoms. The learned PET-MAD ranked the best. r²SCAN relaxed 5 candidates, and this is the lowest that ended soundly, as the relaxation's mesh ranked them. No larger repeat was tried, and the search kept the boundary to a layer about 10 Å thick.", "tests": "These tests began from our usual meshes, which have a single layer of k-points along the normal. We tested one randomly drawn high-angle boundary in each of nine conductors, in r²SCAN. Grains about 1.7 times as thick changed the energy by at most 3%. Outside MoSi2, they changed the resistance by 4% in Cu and by under 2% in the rest. In six, 18 Å of each crystal in place of 11, and a finer sum over k-points, each changed the resistance by under 1%. MoSi2's changed by 7% with a longer slab and by 2% with a finer sum. Searches twice as long, from other seeds, changed the energy by at most 1.9% for eight boundaries in elemental metals and eight in compounds, but two of their resistances by 5 and 9%. For one boundary each in CoAl, RhAl, IrAl, NiSi and NiSi2, 22 Å of each crystal in place of 15 changed the resistance by at most 0.4%, though a crystal's potential had strayed by up to 0.5 eV. On 15 ordered grain boundaries in 11 conductors, 25 Å of each crystal in the slab changed the resistance by at most 0.5%. As a second code, SIESTA with TBtrans repeated 21 of our smaller general boundaries and faults in PBEsol, on the same structures and by the same formula. Of those, 9 had guests, and all were drawn at random. Our DFT code's whole resistance differed from SIESTA's by a median 0.9%, and by at most 19%.", "lab_check": "This method missed its lab check. As a share of what measured polycrystals show for each boundary crossed, which is itself uncertain by up to twofold, the median resistance of three to five clean general boundaries was about 110% in Al, 30% in Cu and 30% in Ni. Against less certain measurements it was about 110% in Ag, 50% in Au and 90% in Mo. In Zn the search gave too few boundaries to compare. Earlier studies by this method missed too, as real boundaries in bulk metals resisted more than the calculated ones. These energies haven't been compared with measurements.", "geometry": {"chosen": "At random, from the boundaries with unlike planes on the two sides that fit a small periodic cell, are turned by over 15° and lie over 10° from a symmetric one. It stands for a general boundary, but isn't a draw from a real film's.", "lower grain": {"plane": "(12 -10 -2 3)", "along_x": "[-1 -4 5 -6]"}, "upper grain": {"plane": "(-4 -6 10 13)", "along_x": "[-1 -4 5 -6]"}, "disorientation_deg": 53, "that_smallest_equivalent_rotation's_axis_from_the_boundary's_normal_deg": 54, "largest_strain_of_either_grain_in_the_plane_percent": 0.12, "r²SCAN_lattice_constants_A": [2.704, 2.704, 4.262]}, "energy_J_m2": {"r²SCAN": 2.04, "PBEsol": 2.18, "RPBE": 1.87}, "resistance": {"r²SCAN": {"specific_resistance_fOhm_m2": 0.787, "conductance_per_fOhm_m2": 0.7053, "perfect_crystal's_ballistic_conductance_per_fOhm_m2": {"lower grain": 1.47, "upper grain": 1.73}, "percent_of_channels_reflected": {"lower grain": 51.9, "upper grain": 59.1}, "percent_that_must_reflect_for_want_of_a_channel_at_the_same_wavevector_of_this_cell": {"lower grain": 0.0, "upper grain": 15.0}, "change_in_the_resistance_on_every_other_k_point_percent": 0.7}, "PBEsol": {"specific_resistance_fOhm_m2": 0.787, "conductance_per_fOhm_m2": 0.7037, "perfect_crystal's_ballistic_conductance_per_fOhm_m2": {"lower grain": 1.46, "upper grain": 1.72}, "percent_of_channels_reflected": {"lower grain": 51.8, "upper grain": 59.0}, "percent_that_must_reflect_for_want_of_a_channel_at_the_same_wavevector_of_this_cell": {"lower grain": 0.0, "upper grain": 15.0}, "change_in_the_resistance_on_every_other_k_point_percent": 0.5}, "LAK": {"specific_resistance_fOhm_m2": 0.795, "conductance_per_fOhm_m2": 0.7018, "perfect_crystal's_ballistic_conductance_per_fOhm_m2": {"lower grain": 1.47, "upper grain": 1.73}, "percent_of_channels_reflected": {"lower grain": 52.2, "upper grain": 59.4}, "percent_that_must_reflect_for_want_of_a_channel_at_the_same_wavevector_of_this_cell": {"lower grain": 0.0, "upper grain": 15.0}, "change_in_the_resistance_on_every_other_k_point_percent": 0.7}}, "its_range_across_methods_as_percent_of_their_mean": 1.0, "resistivity_that_one_such_boundary_across_a_line_every_10_nm_would_add_uOhm_cm": {"r²SCAN": 7.87, "PBEsol": 7.87, "LAK": 7.95}, "resistance_over_that_of_a_wall_that_scatters_every_electron_at_random": {"r²SCAN": 1.2, "PBEsol": 1.2, "LAK": 1.3}, "copper_by_the_same_methods": {"of": "the mean of six asymmetric high-angle grain boundaries", "specific_resistance_fOhm_m2": {"r²SCAN": 0.185, "PBEsol": 0.184, "LAK": 0.19}, "this_one's_over_that": {"r²SCAN": 4.3, "PBEsol": 4.3, "LAK": 4.2}}, "another_form_of_this_boundary": {"about": "In r²SCAN, the next form, as the relaxation's mesh ranked them.", "energy_J_m2": 2.09, "specific_resistance_fOhm_m2": 0.752}, "the_boundary": {"about": "In r²SCAN, against the perfect crystal with as many atoms. An atom is disturbed if its dozen or so nearest neighbours lie, as a root mean square, over 0.26 Å from their places on either side.", "repeat's_area_A2": 129.8, "excess_volume_A3_per_A2": 0.25, "disturbed_atoms_per_nm2": 33.9, "thickness_of_their_layer_A": 5.7, "change_in_pairs_within_3.24_A_per_nm2": {"Ru–Ru": -14.6}, "shortest_distances_A": {"Ru–Ru": {"here": 2.32, "in_the_bulk": 2.64}}, "roomiest_hole's_distance_to_its_atoms_A": {"here": 2.17, "in_the_bulk": 1.89}}, "structure": {"repeat_in_the_plane_A": [[11.129, 0.0, 0.0], [1.6223, 11.665, 0.0]], "lower_crystal": {"fills_the_heights_below_A": 0.0, "vectors_A": [[11.129, 0.0, 0.0], [1.6223, 11.665, 0.0], [-1.6306, -4.7782, 0.208]], "atoms_A": [["Ru", 2.94, 4.907, -0.087], ["Ru", 1.634, 3.527, 1.751]]}, "atoms_between_A": [["Ru", 9.812, 6.754, 0.093], ["Ru", 1.307, 0.129, 0.119], ["Ru", 8.185, 1.976, 0.27], ["Ru", 1.295, 7.015, 0.345], ["Ru", 8.175, 8.871, 0.522], ["Ru", 10.804, 2.241, 0.524], ["Ru", 6.546, 4.09, 0.677], ["Ru", 10.783, 9.12, 0.755], ["Ru", 9.16, 4.345, 0.916], ["Ru", 6.522, 10.978, 0.922], ["Ru", 4.902, 6.186, 1.131], ["Ru", 9.146, 11.231, 1.185], ["Ru", 3.267, 1.408, 1.305], ["Ru", 7.527, 6.457, 1.371], ["Ru", 5.877, 1.679, 1.562], ["Ru", 3.246, 8.32, 1.576], ["Ru", 1.656, 3.531, 1.736], ["Ru", 5.87, 8.577, 1.78], ["Ru", 1.611, 10.412, 1.966], ["Ru", 4.285, 3.76, 1.978], ["Ru", 11.129, 5.642, 2.172], ["Ru", 4.23, 10.676, 2.241], ["Ru", 9.501, 0.843, 2.346], ["Ru", 2.616, 5.906, 2.441], ["Ru", 0.99, 1.12, 2.601], ["Ru", 9.501, 7.748, 2.632], ["Ru", 7.838, 2.966, 2.773], ["Ru", 12.099, 8.011, 2.866], ["Ru", 10.483, 3.248, 3.004], ["Ru", 7.842, 9.856, 3.036], ["Ru", 6.256, 5.044, 3.209], ["Ru", 10.462, 10.109, 3.281], ["Ru", 8.875, 5.293, 3.422], ["Ru", 4.568, 0.301, 3.447], ["Ru", 7.151, 0.561, 3.618], ["Ru", 4.576, 7.19, 3.623], ["Ru", 2.956, 2.361, 3.801], ["Ru", 7.17, 7.489, 3.813], ["Ru", 5.579, 2.622, 4.082], ["Ru", 2.889, 9.28, 4.111], ["Ru", 1.339, 4.501, 4.27], ["Ru", 5.53, 9.538, 4.314], ["Ru", 12.392, 11.39, 4.396], ["Ru", 3.994, 4.778, 4.399], ["Ru", 9.129, 1.866, 4.675], ["Ru", 10.876, 6.621, 4.707], ["Ru", 3.855, 11.647, 4.748], ["Ru", 2.293, 6.862, 4.952], ["Ru", 0.642, 2.119, 5.014], ["Ru", 9.145, 8.779, 5.104], ["Ru", 7.555, 3.874, 5.356], ["Ru", 7.452, 10.862, 5.506], ["Ru", 11.731, 9.008, 5.529], ["Ru", 10.185, 4.208, 5.577], ["Ru", 8.507, 6.362, 5.639], ["Ru", 5.935, 6.059, 5.644], ["Ru", 10.01, 11.173, 5.666], ["Ru", 4.246, 1.239, 5.94], ["Ru", 4.247, 8.099, 6.04], ["Ru", 2.837, 3.343, 6.154], ["Ru", 6.932, 8.516, 6.511], ["Ru", 5.383, 3.528, 6.669], ["Ru", 0.439, 0.394, 6.731], ["Ru", 5.008, 10.401, 6.784], ["Ru", 6.823, 1.346, 6.821], ["Ru", 3.771, 5.562, 6.826], ["Ru", 1.221, 5.273, 6.881], ["Ru", 9.36, 1.857, 7.027], ["Ru", 2.443, 9.62, 7.248], ["Ru", 10.133, 6.351, 7.426], ["Ru", 11.223, 10.806, 7.755], ["Ru", 7.51, 5.964, 7.762], ["Ru", 8.555, 10.51, 7.852], ["Ru", 1.576, 2.413, 7.86], ["Ru", 5.287, 7.219, 8.1], ["Ru", 10.481, 3.839, 8.163], ["Ru", 2.59, 7.155, 8.224], ["Ru", 7.808, 3.512, 8.275], ["Ru", 4.705, 0.22, 8.341], ["Ru", 11.442, 8.354, 8.427], ["Ru", 3.667, 11.642, 8.602], ["Ru", 8.797, 8.074, 8.767], ["Ru", 5.509, 4.769, 8.848], ["Ru", 2.898, 4.496, 8.987], ["Ru", 10.796, 1.157, 9.061], ["Ru", 6.561, 9.366, 9.089], ["Ru", 8.195, 0.911, 9.137], ["Ru", 3.962, 9.091, 9.39], ["Ru", 11.832, 5.783, 9.434], ["Ru", 5.921, 2.22, 9.483], ["Ru", 9.212, 5.487, 9.692], ["Ru", 3.274, 1.986, 9.805], ["Ru", 1.709, 10.327, 9.809], ["Ru", 10.205, 10.042, 10.004], ["Ru", 6.9, 6.774, 10.09], ["Ru", 0.987, 3.228, 10.223], ["Ru", 4.236, 6.527, 10.303], ["Ru", 7.886, 11.304, 10.374], ["Ru", 9.478, 2.955, 10.45], ["Ru", 1.963, 7.801, 10.634], ["Ru", 5.289, 11.075, 10.653], ["Ru", 7.207, 4.21, 10.84], ["Ru", 10.476, 7.525, 10.848], ["Ru", 1.345, 0.67, 11.075], ["Ru", 4.609, 3.939, 11.081], ["Ru", 8.202, 8.788, 11.218], ["Ru", 9.854, 0.382, 11.305], ["Ru", 2.311, 5.211, 11.473], ["Ru", 5.581, 8.536, 11.496], ["Ru", 7.547, 1.66, 11.602], ["Ru", 10.823, 4.961, 11.735], ["Ru", 3.324, 9.781, 11.857], ["Ru", 4.941, 1.409, 11.888], ["Ru", 8.543, 6.224, 12.11], ["Ru", 11.804, 9.523, 12.12], ["Ru", 2.65, 2.666, 12.286], ["Ru", 5.919, 5.959, 12.346], ["Ru", 9.509, 10.775, 12.496], ["Ru", 11.151, 2.411, 12.535], ["Ru", 3.62, 7.237, 12.721], ["Ru", 6.91, 10.526, 12.722], ["Ru", 8.868, 3.664, 12.909], ["Ru", 1.0, 6.972, 12.954], ["Ru", 2.996, 0.123, 13.116], ["Ru", 6.244, 3.416, 13.153], ["Ru", 9.84, 8.236, 13.323], ["Ru", 1.987, 11.521, 13.364], ["Ru", 3.951, 4.677, 13.551], ["Ru", 7.22, 7.979, 13.568], ["Ru", 9.185, 1.126, 13.747], ["Ru", 1.351, 4.411, 13.785], ["Ru", 4.938, 9.239, 13.953], ["Ru", 6.587, 0.871, 13.966], ["Ru", 10.182, 5.678, 14.177], ["Ru", 2.316, 8.98, 14.197], ["Ru", 4.295, 2.129, 14.353], ["Ru", 7.567, 5.42, 14.414], ["Ru", 11.155, 10.237, 14.574], ["Ru", 1.667, 1.868, 14.613], ["Ru", 5.263, 6.682, 14.793], ["Ru", 8.539, 9.979, 14.819], ["Ru", 10.511, 3.132, 14.991], ["Ru", 2.644, 6.426, 15.032]], "upper_crystal": {"fills_the_heights_above_A": 15.113, "vectors_A": [[11.129, 0.0, 0.0], [1.6223, 11.665, 0.0], [-5.8868, -3.5539, 0.2078]], "atoms_A": [["Ru", 3.959, 4.677, 13.537], ["Ru", 2.652, 6.426, 15.026]]}}, "run_times": ["r²SCAN relaxation of the bulk, in our DFT code (2 atoms): 11 s on 16 vCPUs (AMD EPYC).", "r²SCAN relaxation of the two strained crystals, in our DFT code (2 atoms): 28 s on one H200.", "search for the boundary's low forms, on the learned potentials NEP89, PET-MAD-XS and PET-MAD, 3 runs: 2,519 to 2,640 s each on 32 vCPUs (AMD EPYC).", "r²SCAN relaxation of a form of the boundary, in our DFT code, 5 runs (286 to 312 atoms): 18 to 34 s each on one H200.", "r²SCAN single points of the grains' perfect crystals, in our DFT code, 2 runs (2 atoms): 11 to 13 s each on one H200.", "r²SCAN single point of the bicrystal, in our DFT code, 2 runs (286 to 288 atoms): 92 to 95 s each on one H200.", "PBEsol relaxation of the bulk, in our DFT code (2 atoms): 8 s on 16 vCPUs (AMD EPYC).", "PBEsol single point of the bicrystal, in our DFT code (286 atoms): 49 s on one H200.", "PBEsol single points of the grains' perfect crystals, in our DFT code (2 atoms): 15 s on one H200.", "RPBE relaxation of the bulk, in our DFT code (2 atoms): 9 s on 16 vCPUs (AMD EPYC).", "RPBE single point of the bicrystal, in our DFT code (286 atoms): 54 s on one H200.", "RPBE single points of the grains' perfect crystals, in our DFT code (2 atoms): 14 s on one H200.", "r²SCAN transmission in our DFT code, 2 runs (431 to 432 atoms): 388 to 391 s each on one H200.", "PBEsol transmission in our DFT code (431 atoms): 350 s on one H200.", "LAK transmission in our DFT code (431 atoms): 550 s on one H200."]}